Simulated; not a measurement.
{"formula": "La2NiSnO6", "space_group": "R-3", "property": "electric field gradients and quadrupole couplings", "method": {"name": "r²SCAN+U (U = 2.4 eV on Ni)", "program": "our DFT code", "known_error": "In our tests on 74 crystals, none a known magnet or with a U, 83 quadrupole couplings lay typically 10% from the measured ones, but small ones can be far off, and in four salts with nearly degenerate d orbitals Fe's Mössbauer splittings were mostly 1.6 to 3 times too large."}, "notes": ["The gradients are for atoms at rest. Vzz is the tensor's principal value of largest size. A coupling is the size of eQVzz/h, for the isotope's tabulated quadrupole moment Q (Stone, IAEA, INDC(NDS)-0833, 2021).", "Spin–orbit coupling is left out, which can move the gradients at and beside Sn. In our tests it moved some heavy elements' by next to nothing, and Bi's in Bi₂Se₃ by over half.", "The gradient at Ni is less sure than the known error says. In our repeats of gradients over 0.3 × 10²¹ V/m² that passed our other checks, our DFT code's and VASP's sizes differed by over a quarter at 17 of 48 sites of Ni and 12 of 44 of Ir, against 4% of all others.", "The gradients are those of the magnetic state, whose order, uneven filling of the orbitals or slight distortion can give a site a gradient or an asymmetry that the structure's symmetry forbids. Where it makes a site's atoms differ, the largest is given. An NQR line leaves out the hyperfine field of that order, which would split it.", "The remaining notes are on the crystal's structure and ground state.", "In our tests on oxides of divalent Mn or Ni, the gap in r²SCAN with a U was mostly too narrow, by up to 1.8 eV.", "r²SCAN+U can choose the wrong magnetic order, or give one to a crystal that really has none."], "caution": "The crystal's structure or ground state is in some doubt; see the notes after the results.", "values": {"sites": {"La": {"Vzz_1e21_V_per_m2": 14.7, "asymmetry": 0.0, "Vzz_axis": "along c", "isotope": "139La", "quadrupole_coupling_size_MHz": 73.2, "highest_NQR_line_MHz": 15.7}, "Ni": {"Vzz_1e21_V_per_m2": 0.104, "asymmetry": 0.27, "isotope": "61Ni", "quadrupole_coupling_size_MHz": 0.406, "highest_NQR_line_MHz": 0.205}, "Sn": {"Vzz_1e21_V_per_m2": 2.09, "asymmetry": 0.0}, "O": {"Vzz_1e21_V_per_m2": 5.53, "asymmetry": 0.29, "isotope": "17O", "quadrupole_coupling_size_MHz": 3.42, "highest_NQR_line_MHz": 1.01}}}, "structure": {"cell": {"a": 5.72, "c": 13.615}, "sites": [["La", "6c", 0, 0, 0.249], ["Ni", "3a", 0, 0, 0], ["Sn", "3b", 0, 0, 0.5], ["O", "18f", 0.0032, 0.4174, 0.2503]], "relaxed_in": "r²SCAN+U (U = 2.4 eV on Ni)", "starting_structure": "a calculated one from the Alexandria database"}, "ground_state": {"method": "r²SCAN+U", "program": "our DFT code", "energy_above_hull_meV_per_atom": 20, "magnetic_order": "antiferromagnetic"}, "notes_on_the_results": {"notes": ["The remaining notes are on the crystal's structure and ground state.", "Another structure of this formula, one from Alexandria in space group P2_1/c, lies 16 meV per atom below the crystal.", "In rougher runs, whose k-points may differ, another magnetic order lies only 0.4 meV per Ni above the one that is given, and has a gap in r²SCAN+U that is about 0.4 eV wider."]}, "run_times": {"this_property": ["Our DFT code, r²SCAN+U single point with electric field gradients (20 atoms, 162 k-points, spin-polarised): 53 s on 16 vCPUs (AMD EPYC)."]}}